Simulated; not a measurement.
{"title": "Diffusion of Cd through Mo₃Al, by Mo vacancies", "series": ["Cd in intermetallic compounds, on a host atom's site", "Guests in Mo₃Al, on the Mo site"], "method": "Plane-wave PAW DFT in our DFT code, in a neutral periodic cell of the ideal crystal, of fixed size, at 0 K, with no zero-point energy or spin–orbit coupling. The learned potential PET-MAD-S 1.6 proposed starting structures, and gives none of the values. r²SCAN relaxed them with quicker settings: a 2×2×2 k-mesh, a smearing of 0.2 eV, coarser grids, larger cores for a host's late metals, and plane waves that fade out around 390 eV. r²SCAN's energies are single points at those structures, on a 5×5×5 mesh (interpolated from a coarser one) with that cutoff at 450 eV and a search for lower electronic and magnetic states, and are extrapolated from a smearing of 0.1 eV to none. PBEsol, RPBE and optB86b-vdW gave single points on the coarse mesh, with spin only where r²SCAN has moments and with those structures stretched to each one's own lattice, and take r²SCAN's correction for the mesh.", "search": "The potential found 10 forms and tried 50 paths between them. r²SCAN then made 12 relaxations, screened the saddles that could matter by single points, and made 5 climbing-image elastic bands, from bent starts. No saddle's vibrations were calculated. The search allows one vacancy, within 4.7 Å of the guest, and at most one host atom on a wrong site, so it leaves out clusters of vacancies. This is diffusion through the perfect lattice, while in a real film grain boundaries are often much faster.", "definitions": "The migration barrier is the highest saddle of the lowest path found on which the guest can travel without end, over the defect's lowest form. The pair has to travel as a whole, so the vacancy must also get round the guest, or leave it and come back. A binding energy is positive where the two attract. The activation energies are the highest saddle over the lone guest on its site, with and without the cost of making the vacancy, and hold at low temperature while few guests are paired. But where a vacancy costs less than the binding energy, most guests on these sites are paired in equilibrium, so the one with equilibrium vacancies counts from the pair, and equals the migration barrier. Clusters aren't allowed for. A guest that prefers another sort of site has to pay that difference too. A removed host atom goes to a reservoir at either of two limits. Each is where the host meets that pure element (body-centred cubic Mo; face-centred cubic Al) or, if that comes first, where the other element's vacancies cost nothing. Each method has its own limits, which are named as in r²SCAN. These are outer bounds, which ignore antisites, the host's other compounds and any that the guest would form. A relaxation volume is by how much the defect would swell a free crystal, and directions are on the conventional cell's three axes.", "known_errors": "Against measurements, the main method's activation energies with equilibrium vacancies, taken at a pure element's chemical potential or midway between the two and not at these records' narrower limits, were 51% off on average (2.25 eV, and at worst 101% too high, for Mo in MoSi₂) for 10 cases in TiC, ZrC, NbC, NiAl, MoSi₂, TiSi₂, CoSi₂ and TiN, and 9 were too high. That misses our mark for the values. The other functionals erred alike. The cell's size and the search's limits explain a part. The rest, which wasn't tested, is probably that real samples are off stoichiometry, and diffuse by clusters of defects or along boundaries. So diffusion in a real film may be many decades faster. The barrier wasn't checked apart from the other terms. In tests, a final mesh 1.6 times as dense moved 9 barriers by 0.01 eV on average (0.4% of their size, and 0.03 eV at most), and 21 vacancies' formation energies by 0.03 eV on average (1.4% of their size, and 0.13 eV at most). Cells of twice the size moved 14 barriers by 0.09 eV on average (3.0% of their size, and 0.39 eV at most), and 12 vacancies' formation energies by 0.07 eV on average (2.3% of their size, and 0.29 eV at most). VASP in our DFT code's place moved 7 barriers by 0.01 eV on average (0.3% of their size, and 0.02 eV at most), and 4 vacancies' formation energies by 0.01 eV on average (0.3% of their size, and 0.02 eV at most). The search can miss a lower path or form. Of 53 routes that a test searched again, twice as hard and with other potentials, 4 ended with a saddle or a resting form over 0.1 eV lower, and 2 with one that much higher, by up to 23% of the barrier. Binding energies are less sure in proportion. The denser mesh moved 7 of them by 0.03 eV on average (9% of their size, and 0.06 eV at most), and the larger cells moved 10 by 0.04 eV (10%, and 0.14 eV at most).", "doubts": ["Some of these results are doubtful; see the notes after them."], "host": {"name": "Mo₃Al", "structure": "Cr₃Si type (A15)", "space_group": "Pm-3n (223)", "r²SCAN lattice constants, Å": [4.947, 4.947, 4.947], "r²SCAN bulk modulus, GPa": 235, "supercell": "128 sites, at least 13.99 Å from their images", "formation energy, eV per atom": {"r²SCAN": -0.26, "PBEsol": -0.24, "RPBE": -0.23, "optB86b-vdW": -0.23}, "r²SCAN mean Bader charges, e": {"Mo": -0.39, "Al": 1.18}, "r²SCAN chemical potentials, in eV from the pure elements'": {"Mo-rich": {"Mo": 0.0, "Al": -1.03}, "Al-rich": {"Mo": -0.34, "Al": 0.0}}}, "values": {"migration barrier, eV": {"r²SCAN": 4.0, "PBEsol": 3.97, "RPBE": 3.75, "optB86b-vdW": 3.83}, "vacancy's formation energy, eV": {"against pure Mo": {"r²SCAN": 3.36, "PBEsol": 3.35, "RPBE": 3.05, "optB86b-vdW": 3.2}, "Mo-rich": {"r²SCAN": 3.36, "PBEsol": 3.35, "RPBE": 3.05, "optB86b-vdW": 3.2}, "Al-rich": {"r²SCAN": 3.02, "PBEsol": 3.03, "RPBE": 2.74, "optB86b-vdW": 2.9}}, "activation energy with equilibrium vacancies, eV": {"Mo-rich": {"r²SCAN": 5.79, "PBEsol": 5.74, "RPBE": 5.27, "optB86b-vdW": 5.48}, "Al-rich": {"r²SCAN": 5.44, "PBEsol": 5.42, "RPBE": 4.97, "optB86b-vdW": 5.17}}, "binding energy of the lowest pair, eV": {"r²SCAN": 1.57, "PBEsol": 1.58, "RPBE": 1.53, "optB86b-vdW": 1.56}, "activation energy at a fixed concentration of vacancies, eV": {"r²SCAN": 2.43, "PBEsol": 2.4, "RPBE": 2.22, "optB86b-vdW": 2.27}, "r²SCAN binding energy of a pair 4.63 Å apart, partly with the quicker settings, eV": 0.05, "the path's highest hop that moves the guest": {"in which": "the guest moves 2.97 Å", "its top over the lowest pair, eV": {"r²SCAN": 2.59, "PBEsol": 2.59, "RPBE": 2.41, "optB86b-vdW": 2.49}}, "directions": "That barrier is for travel along [0 1 0] or any equivalent. A vacancy that goes further than 4.7 Å from the guest wasn't tried, and might open more directions at that barrier.", "migration barrier in all three dimensions (an upper bound), eV": {"r²SCAN": 4.41, "PBEsol": 4.43, "RPBE": 4.18, "optB86b-vdW": 4.28}, "agreement": "r²SCAN, PBEsol, RPBE and optB86b-vdW put the migration barrier from 3.75 to 4.00 eV, a spread of 6% of r²SCAN's value."}, "rates": {"about": "Each is log₁₀ of a rate in s⁻¹, as ν exp(−E/kT) with that functional's energy. ν is 4.4 THz, the frequency in a sine-shaped well of the limiting hop's r²SCAN height, length and mass. That leaves out the entropy and the number of equivalent hops, which can add two or more decades, and an error of 0.1 eV is 0.75 decades at 400 °C.", "one pair's passages over the highest saddle": {"100 °C": {"r²SCAN": -41.4, "PBEsol": -41.0, "RPBE": -38.0, "optB86b-vdW": -39.1}, "400 °C": {"r²SCAN": -17.3, "PBEsol": -17.1, "RPBE": -15.5, "optB86b-vdW": -16.1}, "800 °C": {"r²SCAN": -6.1, "PBEsol": -6.0, "RPBE": -5.0, "optB86b-vdW": -5.4}}}, "the lowest form, in r²SCAN": {"form": "The guest is on a site of Mo, 0.39 Å from its centre. Empty site: Mo (2.1 Å from the guest).", "guest's nearest atoms' distances, Å": {"Al": [2.67, 2.67, 2.95, 2.95], "Mo": [2.88, 2.97, 2.97, 2.97, 2.97, 3.21, 3.21, 3.21, 3.21]}, "guest's Bader charge, e": -0.32, "guest's Bader volume, Å³": 19.6, "guest's moment, μB": 0.0, "relaxation volume, Å³": -0.1, "atoms around the guest (x y z from it, Å)": "Al -0.91 0.00 -2.51; Al -0.90 0.00 2.51; Mo 2.88 0.00 0.00; Al 1.62 2.46 0.00; Al 1.62 -2.47 0.00; Mo -0.85 2.56 -1.24; Mo -0.85 2.56 1.24; Mo -0.85 -2.56 1.24; Mo -0.85 -2.57 -1.24; Mo 1.63 1.24 -2.47; Mo 1.63 -1.24 -2.47; Mo 1.63 -1.24 2.47; Mo 1.63 1.24 2.48"}, "the highest saddle, in r²SCAN": {"on a hop in which": "an atom of Mo moves 3.2 Å", "that atom's nearest atoms' distances, Å": {"Al": [2.41, 2.54], "Mo": [2.46, 2.49, 2.96], "Cd": [2.65]}, "guest's nearest atoms' distances, Å": {"Mo": [2.65, 2.67, 2.91, 2.93, 2.99, 3.09, 3.1, 3.2, 3.2], "Al": [2.69, 2.7, 2.91, 2.96]}, "guest's Bader charge, e": -0.49, "guest's Bader volume, Å³": 18.7, "guest's moment, μB": 0.0, "relaxation volume, Å³": 4.3, "atoms around the guest (x y z from it, Å)": "Mo -2.10 1.42 0.79; Mo 2.66 0.21 0.08; Al -1.19 0.19 -2.41; Al 1.37 -2.32 0.06; Al -1.09 0.07 2.69; Mo -1.14 -2.39 -1.20; Mo -1.15 -2.37 1.29; Al 1.28 2.67 0.08; Mo 1.34 -1.06 -2.45; Mo 1.33 1.42 -2.40; Mo 1.39 -1.07 2.55; Mo 1.34 1.41 2.54; Mo -1.23 2.74 -1.13"}, "path": {"about": "Energies here are r²SCAN's with the quicker settings, over form A, which is the lowest with the final ones. These hops can be repeated without end, and each round advances the guest by 2.47 Å along [0 1 0] on average.", "forms": {"A": {"energy, eV": 0.0, "form": "The guest is on a site of Mo, 0.39 Å from its centre. Empty site: Mo (2.1 Å from the guest)."}, "B": {"energy, eV": 1.09, "form": "The guest is on a site of Mo, 0.03 Å from its centre. Empty site: Mo (3.0 Å from the guest)."}}, "hops": [{"from": "A", "to": "B", "in which": "an atom of Mo moves 3.2 Å", "top, eV": 3.96}, {"from": "B", "to": "B", "in which": "the guest moves 2.97 Å", "top, eV": 2.61}, {"from": "B", "to": "A", "in which": "an atom of Mo moves 3.2 Å", "top, eV": 3.96}]}, "notes_on_the_results": {"doubts": ["A host atom's hop limits the path, and atoms can take wrong sites well under its top. Cycles with two host atoms on wrong sites weren't tried, so the barrier is an upper bound."]}, "run_times": ["r²SCAN relaxation of the perfect supercell, in our DFT code (128 atoms): 73 s on 16 vCPUs (AMD EPYC).", "r²SCAN single points at the full cutoff, on the fine mesh with a search for lower electronic states, and on the coarse mesh, in our DFT code, 7 runs (127 to 128 atoms): 38 to 54 s each on one H100.", "single points in PBEsol, RPBE, optB86b-vdW, in our DFT code, 4 runs (127 to 128 atoms): 11 to 29 s each on one H100.", "relaxations of a reference crystal or molecule in each functional, in our DFT code, 8 runs (1 to 8 atoms): 5 to 22 s each on 8 vCPUs (AMD EPYC, Intel Xeon 6975P-C, Intel Xeon Platinum 8488C).", "a search for forms and paths with the learned potential PET-MAD-S 1.6, which only proposes structures (127 atoms): 559 s on 8 vCPUs (Intel Xeon).", "a stretch of the search for the lowest path, which is many r²SCAN relaxations and elastic bands, in our DFT code (127 atoms): 173 s on one H100.", "a search for single sites' forms with the learned potential PET-MAD-S 1.6, which only proposes structures, 2 runs (127 to 128 atoms): 75 to 300 s each on 4 vCPUs (AMD EPYC).", "r²SCAN relaxations of one site, in our DFT code, 2 runs (127 to 128 atoms): 166 to 239 s each on 8 vCPUs (AMD EPYC, AMD EPYC 9755)."]}